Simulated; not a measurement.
{"formula": "Ca8Pd2Au3", "space_group": "Cmmm", "property": "orbital make-up of the electronic states", "method": {"name": "r²SCAN, with Löwdin's projections of the states", "program": "our DFT code", "known_error": "In our tests on 61 crystals, our DFT code and VASP agreed within 0.05 eV on a centre and 1 point on a share nine times in ten, but another choice of orbitals often changes a share by 10 to 60% of itself, and typically moves a centre by 0.1 eV, or by 0.3 for an early metal's d and 0.7 for a metal's p."}, "notes": ["Our DFT code projects the states on free atoms' orbitals, made orthogonal by Löwdin's method, and our own script averages over energy, so counts and shares are approximate.", "A shell's centre is the mean energy of the middle 80% of its filled states, over all its element's atoms, and its marks are the means around their 10% and 90% points. Its count includes its share of the bonds, so a formally empty shell has one too.", "Energies are from the Fermi level, and states are counted down to −12 eV. A shell may have gaps between its marks, so its centre is a mean and needn't be a level. Weight in a distant band can pull a mark far out, and the centre too.", "Densities of states are of both spins, and are converged to about 5%, except beside narrow peaks and in dips. Those at the Fermi level are averaged over about 0.1 eV, so beside a steep edge they take in its tail.", "The empty d shell of Ca is projected on for the shares, and not for the counts.", "The d shell of Ca is wide enough to take in part of the neighbours' states, so its weight at the Fermi level can be too high.", "These states are calculated without spin–orbit coupling, which would split Au 5d."], "caution": "Some of these results are doubtful; see the notes after them.", "structure": {"cell": {"a": 10.09, "b": 14.15, "c": 5.051}, "sites": [["Ca", "4i", 0, 0.1274, 0], ["Ca", "4i", 0, 0.3749, 0], ["Ca", "8q", 0.2492, 0.1259, 0.5], ["Pd", "4j", 0, 0.2523, 0.5], ["Au", "2c", 0.5, 0, 0.5], ["Au", "4g", 0.2466, 0, 0]], "relaxed_in": "r²SCAN", "starting_structure": "a calculated one from the Alexandria database"}, "values": {"filled_shells": {"Pd 4d": {"electrons_per_atom": 9.7, "centre_eV": -2.98, "lower_mark_eV": -3.1, "upper_mark_eV": -2.8}, "Au 5d": {"electrons_per_atom": 9.8, "centre_eV": -4.93, "lower_mark_eV": -5.2, "upper_mark_eV": -4.4}}, "states_at_the_fermi_level_per_eV_per_atom": 0.54, "mean_states_per_eV_per_atom_in_ranges_from_the_fermi_level": {"−1.5 to 0 eV": 0.43, "−0.3 to 0 eV": 0.42, "0 to 0.3 eV": 0.53, "0 to 1.5 eV": 0.75}, "shares_at_the_fermi_level_percent": {"Ca 3d": 55, "Pd 4d": 2, "Au 5d": 1, "the rest": 42}, "states_at_the_fermi_level_per_eV_per_atom_of_its_element": {"Ca 3d": 0.49, "Pd 4d": 0.054, "Au 5d": 0.03}}, "ground_state": {"method": "r²SCAN", "program": "our DFT code", "energy_above_hull_meV_per_atom": 66, "magnetic_order": "none"}, "notes_on_the_results": {"notes": ["Within 1.5 eV of the Fermi level the density of states, per eV and atom and averaged over about 0.1 eV, is highest (1.02) at +1.00 eV. Within 1.5 eV of the Fermi level it is lowest (0.28) at the lower end of that range.", "The rest of the states lies in shells that aren't named, such as most elements' outer s, or in no orbital, as between the atoms. At the Fermi level it is so large that the named shells are a poor description. Most metals' empty p shells aren't projected on, so their neighbours' counts and shares take in part of that weight."]}, "run_times": {"this_property": ["Our DFT code, r²SCAN single point with density of states, 2 runs (13 atoms, 175 k-points, 832-point k-mesh for the density of states): 59 to 83 s each on 16 vCPUs (Intel Xeon).", "Of these, the runs added for the analysis of the shells (methods run: r²SCAN) used 16 vCPU-minutes.", "Of these, the runs added for the analysis of the Fermi level (methods run: r²SCAN) used 22 vCPU-minutes.", "A calculation may also rest on runs that weren't added for it."]}}